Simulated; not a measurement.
{"formula": "Pb7SnTe8", "space_group": "Fm-3m", "property": "point defect", "of": {"defect": "Pb vacancy", "site": ["Pb", "24d", 0, 0.25, 0.25]}, "method": {"name": "r²SCAN+rVV10 supercell at one k-point, searched from several starting structures in PBEsol, corrected for its size, and set against HSE06's band edges", "program": "VASP 6.6.1, with our DFT code for the band edges and the permittivity, and pydefect 0.10.1 for the correction", "known_error": "This sort of defect wasn't checked systematically, but donors' levels deeper than 0.1 eV were 0.4 eV from measured ones on average, and anion vacancies' 0.6 eV; formation energies were 0.5 eV off for Schottky and Frenkel pairs, nearly all in halides, and a like calculation of neutral oxygen vacancies was 0.8 eV off."}, "notes": ["At a charge of 0 or above, the vacancy's holes can bond the anions around it in many ways. So further starting structures brought those anions together, or moved one towards the empty site. The most promising new structures, if any, were also relaxed in r²SCAN+rVV10, and count where it finds them clearly lower. A still lower one isn't ruled out.", "An element's sites are numbered in the order in which the structure lists them.", "The remaining notes are on the crystal's structure and ground state.", "Without spin–orbit coupling, the gap in r²SCAN+rVV10 of a compound of Pb, Bi or Po can be far wider than the real one, as it is in PbTe and Bi₂Te₃.", "With spin–orbit coupling a gap in r²SCAN+rVV10 is usually too narrow, so it needn't be nearer the real one than the gap without."], "caution": "Some of these results are doubtful; see the notes after them.", "values": {"stable_charges": null, "transition_levels": null, "formation_energy_with_fermi_level_at_valence_band_top_eV": null, "formation_energy_with_fermi_level_in_mid_gap_eV": null}, "structure": {"cell": {"a": 12.943}, "sites": [["Pb", "4a", 0, 0, 0], ["Pb", "24d", 0, 0.25, 0.25], ["Sn", "4b", 0.5, 0.5, 0.5], ["Te", "8c", 0.25, 0.25, 0.25], ["Te", "24e", 0.2527, 0, 0]], "relaxed_in": "r²SCAN+rVV10", "starting_structure": "an ordered model of a disordered alloy, made by putting other elements into a structure from the Materials Project or the Crystallography Open Database and relaxing it with the learned potential PET-OMat"}, "ground_state": {"method": "r²SCAN+rVV10", "program": "our DFT code", "energy_above_hull_meV_per_atom": 2, "magnetic_order": "none"}, "notes_on_the_results": {"notes": ["Charges from +2 to −2 were calculated, in a supercell of 64 atoms whose images lie 12.9 Å apart. There, at one mean-value k-point, away from Γ, VASP relaxed 46 defect structures with PBEsol, and then, with r²SCAN+rVV10, the best at each charge that the defect held. A relaxation stops, often at its first step in the second functional, once it is predicted to gain under 4 meV more in the first or 8 meV in the second, and that gain is counted. One that runs out of steps may have up to 50 meV left. The size correction (after Kumagai and Oba) uses a static permittivity taken as over 200. In our DFT code's perturbation theory with r²SCAN a polar vibration is too near zero in frequency to fix the permittivity, and that vibration is taken as real and very soft. Each of two sites of Pb had its own search through the charges. The numbers here are for the site Pb2, on which the defect costs least in PBEsol at a charge of −2.", "The band edges are HSE06's, by our DFT code, 0.7 eV apart. Aligned by the mean electrostatic potential, HSE06's valence-band top lies 0.13 eV below r²SCAN+rVV10's, and its conduction-band bottom 0.01 eV above r²SCAN+rVV10's, whose gap is 0.59 eV with the supercell's settings. Spin–orbit coupling is left out, and may narrow that gap by up to about 1 eV. Unless it is said below, a deep level stays put while those edges move, so its depth changes by that edge's shift.", "The defect's levels aren't settled, since the perfect crystal itself gains by the distortion that the defect sets off.", "What follows is what came out all the same, and none of it is settled. Started from the distortion around one of the defect's states, the perfect supercell falls by 0.11 eV in PBEsol, and each state's energy may hold a gain of that kind. As the Fermi level rises through the gap, the defect's charge goes from 0 to −1, then −2. (0/−1) is shallow: no deeper state of its hole was found, and a hydrogen-like model with a calculated band mass of 0.11 free-electron masses binds it by under 0.01 eV. (−1/−2) is shallow: no deeper state of its hole was found, and a hydrogen-like model with a calculated band mass of 0.11 free-electron masses binds it by under 0.01 eV.", "At a charge of −2, its 6 nearest Te (at first 3.24 Å away) move about 0.05 Å inwards.", "At a charge of 0 it can rearrange, but the best such structure that was found misses being stable by 0.80 eV where it comes nearest: its 6 nearest Te (at first 3.24 Å away) move by up to 0.1 Å outwards and 0.8 Å inwards, and two Te have formed a bond of 2.87 Å.", "Formation energy, not settled: −0.24 eV with the Fermi level in mid-gap (0.49 eV at the valence-band top and −0.97 eV at the conduction-band bottom), under the conditions of growth that favour the defect most, with a chemical potential, counted from the element at 0 K, of −0.91 eV for Pb, in equilibrium with solid PbTe from the Materials Project, solid SnTe from the Materials Project and solid Sn₄Te₅ (structure by analogy). Under the conditions that favour it least, it costs 0.50 eV more. Where the energy is below zero, the defect would form until it had moved the Fermi level. These energies put the crystal 2 meV per atom above its competing phases of other formulas, which is within the functional's error, so it is taken as level with them, which narrows the chemical potentials' range or fixes them.", "The levels on the other site are only for information, and are from r²SCAN+rVV10's energies, counted from HSE06's valence-band top. On Pb1 it costs 0.06 eV more in mid-gap, and has (0/−1) shallow, under 0.01 eV from the valence-band top by a hydrogen-like model; (−1/−2) shallow, under 0.01 eV from the valence-band top by a hydrogen-like model, though that isn't settled. On Pb1 the levels aren't settled, since the perfect crystal itself gains by the distortion that the defect sets off. So a lower state on another site may have been missed."]}, "run_times": {"this_property": ["Our DFT code, r²SCAN single point, 2 runs (16 atoms): 8 s (16 k-points) and 16 s (4×4×4 k-mesh) on 4 vCPUs (AMD EPYC).", "Our DFT code, r²SCAN single point with band energies, 3 runs (16 atoms, 4×4×4 k-mesh): from 12 s (bands at 2 k-points) to 21 s (bands at 20 k-points) on 4 vCPUs, summing to 49 s.", "Our DFT code, HSE06 single point with band energies (16 atoms, 3×3×3 k-mesh, bands at 1 k-point): 47 s on 16 vCPUs (AMD EPYC).", "Our DFT code, r²SCAN DFPT Γ-point phonons, permittivity and Born charges with their ground state (16 atoms, 4×4×4 k-mesh, 7×7×7 k-mesh for the density and further k-points of its own for the field's response): 6.3 min on 4 vCPUs (AMD EPYC 9R45).", "Our DFT code, r²SCAN DFPT Γ-point phonons with their ground state (16 atoms, 7×7×7 k-mesh): 13 s on one H100 GPU.", "pydefect, finite-size charge corrections, 44 runs: 2 to 4 s each on 4 vCPUs, summing to 1.9 min.", "Its runs, timed or not, include those on the perfect crystal, and any on an element, but not those behind its hull of competing phases."]}}